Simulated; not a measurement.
{"formula": "Ti2V2Ru", "space_group": "I4/mmm", "property": "plasma frequency and Fermi velocity", "method": {"name": "r²SCAN", "program": "The DFT code and BoltzTraP2 26.3.1", "known_error": "In our tests on 28 metals, its plasma frequencies missed the measured ones by 13% in the median and were mostly too high, most of all in the magnets Fe and FeSn, at 1.7 and 2.6 times the measured."}, "notes": ["BoltzTraP2 interpolated the bands from 240 irreducible k-points. The sums over the Fermi surface are at 300 K, without spin–orbit coupling, averaged over magnetic domains. The plasma frequency is Drude's, unscreened. All electrons are taken to have one mean free path λ, which isn't calculated. Correlations that make electrons heavier are left out.", "These are the figures of the magnetic order that is given, and can change much with that order.", "The remaining notes are on the crystal's structure and ground state.", "r²SCAN can give a metal moments that are too large, or that the real one lacks, and can choose the wrong order.", "r²SCAN's large moments on V made several metals' volumes over 5% too large in our tests."], "caution": "The crystal's structure or ground state is in some doubt; see the notes after the results.", "structure": {"cell": {"a": 3.081, "c": 15.605}, "sites": [["Ti", "4e", 0, 0, 0.4026], ["V", "4e", 0, 0, 0.2027], ["Ru", "2a", 0, 0, 0]], "relaxed_in": "r²SCAN", "starting_structure": "a calculated one from the Alexandria database"}, "values": {"plasma_frequency_eV": 3.56, "rms_fermi_velocity_1e5_m_per_s": 3.33, "resistivity_times_mean_free_path_1e-16_ohm_m2": 14.3, "lowest_plasma_frequency_eV": 2.3, "highest_plasma_frequency_eV": 4.05, "resistivity_times_mean_free_path_along_best_axis_1e-16_ohm_m2": 11.3, "resistivity_times_mean_free_path_along_worst_axis_1e-16_ohm_m2": 30.7}, "ground_state": {"method": "r²SCAN", "program": "dft", "energy_above_hull_meV_per_atom": 0, "magnetic_order": "antiferromagnetic"}, "notes_on_the_results": {"notes": ["The plasma frequency is 4.05 eV in the ab plane and 2.30 along c, with a root mean square of 3.56. On their own k-mesh, these sums have 0.65 states per eV and atom at the Fermi level.", "The resistivity times λ is 11.3 × 10⁻¹⁶ Ω m² in the ab plane and 30.7 along c, with a harmonic mean of 14.3.", "The remaining notes are on the crystal's structure and ground state.", "In its magnetic order, a distortion strains the crystal by up to 0.8%, which is averaged out in the structure that is given."]}, "run_times": {"this_property": ["r²SCAN single point with band energies, 3 runs (10 atoms, 800 k-points, spin-polarised): from 22 s (bands at 112 k-points) to 44 s (bands at 320 k-points) on 16 vCPUs (AMD EPYC), summing to 1.7 min.", "BoltzTraP2, band interpolation and Boltzmann transport, 2 runs (10 atoms, 20 bands): 7 s (112 irreducible k-points) and 8 s (240 irreducible k-points) on 4 vCPUs (AMD EPYC).", "Together these used 28 vCPU-minutes."]}}